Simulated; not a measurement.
{"formula": "MoN", "space_group": "P6_3/mmc", "property": "barrier to an atom's migration", "of": {"atom": "N", "mechanism": "vacancy", "path": "the easiest"}, "method": {"name": "r²SCAN in a supercell, on paths from nudged elastic bands in the learned potential PET-MAD", "program": "The DFT code, with UPET 0.3.1 and ASE 3.30 for the paths"}, "notes": ["The barrier is the least energy, above the lowest form of one isolated vacancy, at which the hops that were found join into an endless path. The energy to make the vacancy, its binding to other defects, and zero-point motion are left out.", "The supercell has 72 atoms and repeats every 8.5 Å, with the crystal's lattice held. The vacancy is neutral, since the crystal is a metal.", "The potential's own values come from structures that the learned potential PET-MAD relaxed and DFT didn't. The potential was trained on r²SCAN.", "The search follows a limited number of forms and hops, and can miss a lower path.", "Fixed settings of the search for hops, unless a run says otherwise: BFGS relaxes the defect's forms to 0.015 eV/Å or for 150 steps, whichever comes first. A band starts with 5 to 9 images between its ends, and has springs of 1 eV/Å² and the improved tangent. FIRE moves it to 0.3 eV/Å or for 25 steps, and then, with its top image climbing and looser limits for the others, to 0.04 eV/Å or for 80 steps. A band that passes a resting place is split there. A top image that hasn't settled is then moved on its own, by BFGS. A hop is given up if its ends relax to other places, if over 0.12 eV/Å is left on its top image, or if an atom jumps over 2.2 Å between images. In a larger cell BFGS relaxes each form and saddle to 0.01 eV/Å or for 110 steps, with a saddle kept from moving along its band. Any band still running 120 minutes into the search is stopped, and so is any relaxation at 180 minutes.", "Fixed settings of DFT's correction of a hop: it takes up to 10 quasi-Newton steps, which start from the potential's force constants and move no atom over 0.2 Å. They end once the next is predicted to change the energy by under 0.02 eV, or 0.06 after the last that is allowed, and that change is added. A saddle whose first forces reach 0.15 eV/Å (rms) is also tested by a step off it, if any step is left.", "The remaining notes are on the crystal's structure and ground state.", "A measured crystal that otherwise matches it is reported with a distortion to a lower symmetry, which the calculated one lacks."], "caution": "Some of these results are doubtful; see the notes after them.", "structure": {"cell": {"a": 2.847, "c": 5.673}, "sites": [["Mo", "2a", 0, 0, 0], ["N", "2c", "1/3", "2/3", 0.25]], "relaxed_in": "r²SCAN", "starting_structure": "a calculated one from the Materials Project"}, "values": {"barrier_eV": 1.93, "path_crosses_the_crystal": "in the ab plane", "hops_calculated_in_DFT": [{"between": "two N sites", "length_Å": 2.85, "direction": "along a", "saddle_above_the_lowest_form_eV": 1.93}], "neighbours_of_the_moving_atom": {"at_the_limiting_saddle": "4 Mo at 1.98 to 2.15 Å and 1 N at 2.36 Å", "nearest_other_atom_there": "Mo at 2.59 Å", "nearest_Mo_there_had_they_not_moved": "1.86 to 2.20 Å", "nearest_Mo_when_it_is_on_its_lattice_site": "6 at 2.17 Å"}, "by_the_learned_potential_alone": {"barrier_without_size_correction_eV": 1.89, "energies_along_the_limiting_hop_without_size_correction_eV": [0.01, 0.29, 1.3, 1.89, 1.51, 1.89, 1.27, 0.26, 0.01], "limiting_hop_bows_by_Å": 0.4}}, "ground_state": {"method": "r²SCAN", "program": "dft", "energy_above_hull_meV_per_atom": 60, "magnetic_order": "none"}, "notes_on_the_results": {"notes": ["The barrier isn't corrected for the strain between the defect and its periodic copies, which is often worth 0.1 eV. The potential's correction, from a cell of 216 atoms (14.2 Å), wasn't applied, since not every form and saddle could be followed into that cell.", "In the potential, and before any correction for the cell's size, the limiting hop has a resting place on the way, 0.38 eV below the saddle.", "On the potential's vacancy and saddle, r²SCAN found forces of 0.18 eV/Å (rms). Relaxing them in r²SCAN moved atoms by up to 0.12 Å. That took 1 step for the vacancy and 1 step for the saddle.", "Joining hops into one network in all three directions takes 4.04 eV, by a calculation that rests partly on structures which only the potential relaxed.", "In the supercell the potential has 1.89 eV for the saddle that limits its own easiest path, and on the same structures, with no atom moved, a second potential, PET-OMat, has 2.01 eV.", "The remaining notes are on the crystal's structure and ground state.", "Another structure of this formula, a measured one (COD 1532798) in space group P6_3mc, lies 27 meV per atom below the crystal."]}, "run_times": {"this_property": ["The learned potential PET-MAD, relaxations and nudged elastic bands for a vacancy's hops (71 atoms, at least 3 paths, minima and saddles relaxed again with 215 atoms): 11 min on 16 vCPUs (AMD EPYC).", "The learned potential PET-MAD, finite-difference Hessian to precondition DFT's steps, 2 runs (71 atoms): 53 to 58 s each on 4 vCPUs (AMD EPYC).", "r²SCAN single point, 5 runs (71 atoms, 100 k-points): 49 s to 2.6 min each on 16 vCPUs (AMD EPYC), summing to 8.5 min.", "Together these used 5.3 vCPU-hours."]}}